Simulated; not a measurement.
{"formula": "La3NSe3", "space_group": "P2_1/c", "property": "refractive index and optical absorption", "method": {"name": "r²SCAN+rVV10 by independent particles, moved to HSE06's gap, without excitons, local fields, phonons or spin–orbit coupling", "program": "dft", "known_error": "In our tests on 54 crystals with direct gaps over 1.2 eV, it missed the refractive index measured below the gap by 3% on average, while Abbe numbers were about a quarter too high, and absorption near the edge was often only half the measured."}, "notes": ["r²SCAN+rVV10 misplaces the f levels of La, so the transitions from or to them are unreliable.", "The onsets share the error of HSE06's gap. In our tests on 150 semiconductors to which it gave 1 to 4 eV, HSE06 missed the measured gap by 0.3 eV on average, and was up to about 1 eV too narrow in ionic ones.", "Coordinates of k are in the reciprocal axes of the conventional cell.", "The remaining notes are on the crystal's structure and ground state.", "The gap in r²SCAN+rVV10 is typically 20 to 30% too narrow, by our tests."], "caution": "Some of these results are doubtful; see the notes after them.", "values": {"refractive_index_at_long_wavelengths": 2.61, "electronic_permittivity": 6.83, "refractive_index_at_589_nm": 2.84, "refractive_index_at_589_nm_by_polarisation": {"along b": 2.81, "at 21° from c": 2.83, "at 16° from a": 2.87}, "birefringence_at_long_wavelengths": 0.053, "birefringence_at_589_nm": 0.066, "abbe_number": null, "onset_of_direct_absorption_at_1_per_μm_eV": 2.49, "onset_above_band_gap_eV": 0.43, "onset_of_direct_absorption_at_10_per_μm_eV": 3.18, "direct_absorption_at_589_nm_per_μm": 0, "efficiency_of_an_ideal_solar_cell_0.5_μm_thick_by_direct_absorption_percent": 11.3}, "structure": {"cell": {"a": 7.591, "b": 13.083, "c": 9.233, "beta": 126.14}, "sites": [["La", "4e", 0.1849, 0.0726, 0.2509], ["La", "4e", 0.1976, 0.0816, 0.6726], ["La", "4e", 0.269, 0.7128, 0.2726], ["N", "4e", 0.0302, 0.571, 0.1503], ["Se", "4e", 0.2207, 0.2105, 0.9718], ["Se", "4e", 0.2972, 0.5985, 0.5821], ["Se", "4e", 0.332, 0.6089, 0.0131]], "relaxed_in": "r²SCAN+rVV10", "starting_structure": "a calculated one from the Alexandria database"}, "ground_state": {"method": "r²SCAN+rVV10", "program": "dft", "energy_above_hull_meV_per_atom": 23, "magnetic_order": "none"}, "notes_on_the_results": {"notes": ["Every transition is moved up by 0.48 eV, which makes the least direct gap 2.17 eV, as in HSE06. The band gap in HSE06 is 2.06 eV, and without phonons nothing is absorbed between the two.", "The transition across r²SCAN+rVV10's least direct gap, at a point near k = (0.5, 0.33, 0), is weak: its Kane energy 2|p|²/m is 0.04 eV, as a mean over polarisations. The first transition at that point whose mean Kane energy is 1 eV or more lies 1.58 eV higher.", "Direct absorption that is under 1 per μm, but can still matter in a thick piece, begins at the least direct gap of 2.17 eV.", "Some polarisation reaches 1 per μm at 2.46 eV, and at 2.57 eV all of them do, a spread of 0.11 eV. The first polarisation lies at 7° from a and the last along b, 90° apart.", "Up to 9 eV, the mean ε₂, smoothed by 0.1 eV, has a peak of 9.6 at 5.4 eV.", "The mean index rises by 0.2517 from 656 to 486 nm, for an Abbe number of 7.3, which doesn't count, since the crystal absorbs at or near those wavelengths.", "Sunlight (AM1.5G) offers 13.3 mA/cm² above the band gap of 2.06 eV, of which a film 500 nm thick on a mirror, with no reflection at its front, absorbs 7.1 by direct transitions. With only the radiative loss of a perfect absorber with that gap, a film's efficiency would be 11.3%.", "Spin–orbit coupling, which is left out, narrows the band gap by 0.05 eV, and may move the onsets by as much.", "The remaining notes are on the crystal's structure and ground state.", "The crystal lies 23 meV per atom above another structure of this formula, one built by analogy with a form of Pr₃NSe₃, in space group Pnma."]}, "run_times": {"this_property": ["HSE06 single point with band energies (28 atoms, 12 k-points, bands at 8 k-points): 61 s on 32 vCPUs (Intel Xeon).", "r²SCAN+rVV10 single point with independent-particle optics (28 atoms, 36 k-points, 18-point k-mesh for the optics, 449 bands, k·p interpolation between the k-points): 1.9 min on 16 vCPUs (AMD EPYC).", "r²SCAN+rVV10 single point with independent-particle optics (28 atoms, 36 k-points, 1 k-point for the optics, 194 empty bands): 86 s on 16 vCPUs (Intel Xeon).", "Together these used 85 vCPU-minutes."]}}